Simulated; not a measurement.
{"step": "Nb(CH3)* → Nb* + CH3*", "covered_by": "Si*, 15 in the cell, or 9.8 a nm²", "face": "NbSi₂(10-12)", "about": "Part of a network of reactions for the thermal atomic layer deposition of NbSi2 on itself. The slab was cut from the crystal at rev-vdW-DF2's lattice (a = 4.810, c = 6.607 Å), and is 7.6 Å thick, with its lowest 52% of atoms held and Si outermost. In rev-vdW-DF2 it had the lowest surface energy, by only 1 to 3%, of 24 endings of 6 low-index faces that aren't polar, each in its smallest cell, at chemical potentials midway between those of the film's equilibria with its two neighbouring solids. In rev-vdW-DF2's tests of this slab with Cl, CO and an adatom, a finer k-mesh than the energies' moved an energy of adsorption by up to 0.006 eV (0.5%), a wider cell (where the site was the same) by 0.01 eV (1.0%), and more held layers by 0.03 eV (2.5%), where the percentages are of those energies' mean size.", "method": "Plane-wave PAW DFT in our DFT code. rev-vdW-DF2 made the structures and vibrations, from starts that learned potentials proposed, and r²SCAN+rVV10, optB88-vdW and RPBE are single points on those structures. optB88-vdW is close kin to rev-vdW-DF2, so their agreement shows little. RPBE has no dispersion, so it binds large fragments too weakly, to the slab and to each other. A star marks what is adsorbed. Energies are electronic, with no zero-point energy unless they say so. PET-MAD ran with D3 dispersion. The slab is Nb27Si60, with its lowest 45 atoms held, in a cell of 1.53 nm² by 25 Å, with a dipole correction. Its k-mesh is 2×2 shifted for structures and 3×3 shifted for energies, which are extrapolated from a Gaussian smearing of 0.2 eV. Each energy had a search for lower electronic states. rev-vdW-DF2's also tested for a magnet, and the other methods have spin only where it found one. In a bond or a structure the slab's atoms are marked (s) and the layer's (l), and z is from the slab's highest atom under the layer alone. Atoms count as bonded within 1.22 times the sum of their covalent radii plus 0.1 Å, and hollows of different stacking aren't told apart. Wavenumbers are with the slab held still, so by the reduced mass the stretch of a bond to one of its atoms is too low, by up to about half where that atom is much the lighter. The layer is held still too, so the stretch of a heavy atom's bond to one of its light atoms can be several times too low. The layer serves as the surface. Its atoms stay near their places in the lowest arrangement found in which all touch the slab, and none of the slab's moves by over about 1.8 Å. Each energy is taken against that layer alone. Whatever the equation names is added to the whole layer. Whether such a layer would form, or last at a process's temperature, isn't tested here. Each reactant and product is at its lowest found, in a cell of its own with the whole layer.", "the_layer_alone_in_rev-vdW-DF2": {"copies_by_their_bonds": {"Si to 1 Nb and 1 Si": 6, "Si to 1 Nb and 2 Si": 4, "Si to 2 Nb and 3 Si": 2, "Si to 2 Nb and 1 Si": 1, "Si to 2 Nb and 2 Si": 1, "Si to 1 Nb and 3 Si": 1}, "contacts_of_bonding_length_between_copies": {"Si–Si": 16}, "it_rebuilds_the_face": "It moves atoms of the slab by up to about 0.8 Å."}, "search": "The learned potential PET-MAD began 18 scans and 40 guesses with the bonds half made, and refined the lowest. DFT tried 1 of its lowest paths, and a lower one may exist. Moves between sites are taken to be faster than the step.", "known_errors": ["Against 15 barriers of small molecules on Ru, Rh, Ir and NiAl, derived from measurements (three are those of functionals that match molecular beams, one of them RPBE), the mean absolute error was 0.41 eV (46% of the mean size) in rev-vdW-DF2, 0.50 (55%) in r²SCAN+rVV10, 0.35 (39%) in optB88-vdW and 0.16 (18%) in RPBE. On average rev-vdW-DF2 put the 7 from the gas 0.56 eV (77%) too low, the 5 splittings on the surface 0.29 eV (31%) too low and the 3 recombinations 0.28 eV (22%) too high. In rev-vdW-DF2, 29 differences between them of over 0.2 eV (0.87 on average) were 58% off, and 86% had the right sign. So rev-vdW-DF2 missed our pass mark (0.2 eV and 25%, with differences under 50% off and 85% right in sign). RPBE met it. Trends between faces are barely tested. No measured case had a halogen, a precursor or a large ligand, or was on Mo or a silicide.", "In all 26 whole reactions that were checked against tabulated enthalpies (of metal halides, carbonyls and RuO₄), all four methods put the way from the gaseous precursor to the film too far uphill, by a mean 1.6 to 1.9 eV a molecule (47% to 57% of the mean size). Their spread doesn't show this error, and how it's shared among the steps is unknown.", "That check is of clean faces. Among spectators only two values were checked, water's binding among O on Ru and CO's barrier to burning among O on Rh (with 0.44 of a layer, against the measured 0.5), and the mean absolute error was 0.18 eV (20% of the mean size) in rev-vdW-DF2, 0.33 (37%) in r²SCAN+rVV10, 0.18 (21%) in optB88-vdW and 0.27 (30%) in RPBE. These are too few for a pass.", "A lower arrangement may exist. A fragment that is no step's reactant has seldom had such a start.", "Of 161 random states and tops on covered faces, a search twice as long from another seed found one lower by over 0.1 eV for 29 (18%), by 1.12 eV at most, and only a higher one for 25. It found one for 1 of the 2 that had none.", "In 14 random cases with no spin in the narrower cells, VASP's r²SCAN+rVV10 gave the saddles' heights over their two ends within 0.008 eV of this program's on average (1.0% of their mean size), and 0.04 eV at worst."], "outcome": "The top is a saddle that was converged on DFT's forces, with a negative curvature along its mode. DFT relaxations from its two sides gave the structures before and after it. Those could stop at 0.05 eV/Å, so either may be a shelf and no true minimum.", "top_above_the_reactants_eV": {"covered": {"rev-vdW-DF2": 0.51, "r²SCAN+rVV10": 0.58, "optB88-vdW": 0.57, "RPBE": 0.59, "range": "0.08 eV, 14% of their mean size (0.07 eV without RPBE)"}, "clean": {"rev-vdW-DF2": 0.56, "r²SCAN+rVV10": 0.63, "optB88-vdW": 0.51, "RPBE": 0.65}}, "top_above_the_products_eV": {"covered": {"rev-vdW-DF2": 1.38, "r²SCAN+rVV10": 1.51, "optB88-vdW": 1.33, "RPBE": 1.29, "range": "0.22 eV, 16% of their mean size (0.18 eV without RPBE)"}, "clean": {"rev-vdW-DF2": 0.67, "r²SCAN+rVV10": 0.98, "optB88-vdW": 0.57, "RPBE": 0.5}}, "reaction_energy_eV": {"covered": {"rev-vdW-DF2": -0.88, "r²SCAN+rVV10": -0.92, "optB88-vdW": -0.76, "RPBE": -0.7, "range": "0.22 eV, 27% of their mean size (0.16 eV without RPBE)", "signs": "agree"}, "clean": {"rev-vdW-DF2": -0.11, "r²SCAN+rVV10": -0.36, "optB88-vdW": -0.07, "RPBE": 0.15}}, "rise_of_the_top_from_the_clean_face_eV": {"rev-vdW-DF2": -0.74, "r²SCAN+rVV10": -0.83, "optB88-vdW": -0.6, "RPBE": -0.62, "range": "0.23 eV, 33% of their mean size (0.23 eV without RPBE)", "signs": "agree"}, "rates": {"about": "By transition-state theory, at kT/h over the highest in free energy of the top and the two sides, with no tunnelling, diffusion or count of equivalent paths. Where two fragments meet, a constant is per site, and is to be multiplied by both coverages. The adsorbate's atoms vibrate harmonically on a rigid slab, with imaginary modes and those under 50 cm⁻¹ raised to that, which understates the entropy of what is loosely bound. They leave out the layer's own vibrations and the entropy of its arrangements.", "°C": [200, 300, 400], "forward": {"rev-vdW-DF2_zero_point_change_to_the_top_eV": 0.06, "rev-vdW-DF2_prefactor_over_the_top_at_300_°C_per_s": "3.4e+11", "log10_rate_constant_per_s": {"rev-vdW-DF2": [5.6, 6.6, 7.3], "r²SCAN+rVV10": [4.8, 5.9, 6.7], "optB88-vdW": [4.9, 6.0, 6.8], "RPBE": [4.7, 5.9, 6.7], "range": [0.9, 0.7, 0.6], "range_without_RPBE": [0.8, 0.7, 0.6]}}, "backward": {"rev-vdW-DF2_zero_point_change_to_the_top_eV": -0.03, "rev-vdW-DF2_prefactor_over_the_top_at_300_°C_per_s": "4.4e+12", "log10_rate_constant_per_s": {"rev-vdW-DF2": [-1.8, 0.7, 2.5], "r²SCAN+rVV10": [-3.1, -0.3, 1.6], "optB88-vdW": [-1.2, 1.2, 2.9], "RPBE": [-0.8, 1.6, 3.2], "range": [2.3, 1.9, 1.6], "range_without_RPBE": [1.9, 1.5, 1.3]}}}, "in_rev-vdW-DF2": {"apart": {"Nb(CH3)*": "Nb to 1 Nb and 7 Si", "Nb*": "Nb to 2 Nb and 7 Si", "CH3*": "C to 1 Si"}, "along_the_path": {"before": {"eV_against_the_top_on_the_structures_mesh": -0.31, "parting_Nb1–C2_Å": 2.46, "bonded": "Nb to 1 Nb and 7 Si; C to 1 Si"}, "top": {"eV_against_the_top_on_the_structures_mesh": 0.0, "parting_Nb1–C2_Å": 3.11, "bonded": "Nb to 1 Nb and 7 Si; C to 1 Si"}, "after": {"eV_against_the_top_on_the_structures_mesh": -0.33, "parting_Nb1–C2_Å": 3.94, "bonded": "Nb to 1 Nb and 7 Si; C to 1 Si"}}, "at_the_top": {"bonds_to_the_slab_Å": {"Nb1–Si(l)": [2.52, 2.57, 2.68, 2.74, 2.8], "Nb1–Si(s)": [2.53, 2.81], "Nb1–Nb(s)": [3.19], "C2–Si(l)": [1.93]}, "own_bonds_Å": {"C2–H3": 1.12, "C2–H4": 1.1, "C2–H5": 1.1}, "bader_charge_e": 0.16, "bader_charges_e": {"Nb1": 0.76, "C2": -0.65, "H3": -0.05, "H4": 0.05, "H5": 0.04}, "work_function_eV": {"the_layer_alone": 4.77, "with_it": 4.46}, "wavenumbers_cm-1": "90i 150 157 177 195 197 492 697 739 1226 1332 1388 2752 2961 3030", "structure_Å": "Nb1 0.00 0.00 1.59; C2 -1.60 2.38 2.80; H3 -1.19 1.46 3.31; H4 -2.69 2.30 2.89; H5 -1.23 3.25 3.36; Nb(s) -0.69 -1.15 -1.31; Si(s) 0.36 1.24 -0.59; Si(s) 1.54 -1.73 -0.01; Si(l) 2.66 -0.83 1.85; Si(l) -0.86 -2.36 1.03; Si(l) -1.09 2.43 0.94; Si(l) 2.26 1.28 0.93; Si(l) -2.27 0.07 0.50"}}, "notes": ["On the clean face, the saddle's mode hardly changes the reacting Nb–C distance, so it's mainly another motion, such as a turn, a slide or an approach to the slab."], "doubts": ["Some of these results are doubtful; see the notes after them."], "notes_on_the_results": {"doubts": ["Nb* moves distant atoms of the slab or the layer by up to 0.57 Å, so its energy may include a change of the face itself.", "Nb* on the clean face moves an atom of the slab by 0.81 Å, so it doesn't simply lie on the face as that was cut.", "The top moves distant atoms of the slab or the layer by up to 0.56 Å, so its energy may include a change of the face itself."]}, "run_times": ["a search for a fragment's layers with the learned potential PET-MAD (120 atoms): 4,608 s on 16 vCPUs (AMD EPYC).", "anneals by molecular dynamics, and relaxations with a learned potential, and not DFT (102 atoms): 87 s on one shared H100.", "relaxations with a learned potential, and not DFT (102 atoms): 1 s on one shared H100.", "rev-vdW-DF2 relaxation of a slab in our DFT code, 5 runs (102 atoms): 68 to 237 s each on 16 vCPUs (AMD EPYC, Intel Xeon).", "rev-vdW-DF2 single point on a slab in our DFT code, with a search for lower electronic states, 3 runs (102 to 107 atoms): 35 to 243 s each on 16 vCPUs (AMD EPYC).", "a search for a fragment's poses with the learned potential PET-MAD (107 atoms): 371 s on 16 vCPUs (AMD EPYC).", "a search for a step's saddles with the learned potential PET-MAD (107 atoms): 1,243 s on 16 vCPUs (AMD EPYC).", "rev-vdW-DF2 search for a saddle and its ends in our DFT code, with the learned potential PET-MAD choosing the steps (107 atoms): 1,774 s on 16 vCPUs (Intel Xeon).", "r²SCAN+rVV10 single point on a slab in our DFT code, with a search for lower electronic states, 2 runs (102 to 107 atoms): 137 to 452 s each on 16 vCPUs (AMD EPYC, Intel Xeon).", "optB88-vdW single point on a slab in our DFT code, with a search for lower electronic states, 2 runs (102 to 107 atoms): 40 to 51 s each on 16 vCPUs (AMD EPYC).", "RPBE single point on a slab in our DFT code, with a search for lower electronic states, 2 runs (102 to 107 atoms): 26 to 50 s each on 16 vCPUs (AMD EPYC, Intel Xeon).", "rev-vdW-DF2 force constants of an adsorbate by finite differences in our DFT code (107 atoms): 1,161 s on 16 vCPUs (Intel Xeon)."]}